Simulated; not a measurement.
{"formula": "C11H6Li2N6O", "space_group": "Ima2", "property": "effective masses", "method": {"name": "r²SCAN+rVV10 without spin–orbit coupling or phonons, as the bare bands' conductivity masses, averaged over each edge's carriers at 300 K", "program": "The DFT code and BoltzTraP2 26.3.1"}, "notes": ["A carrier's mass is the harmonic mean over directions.", "The distance to the next band is the least at one k-point, among the states within 0.1 eV of the edge.", "A density-of-states mass gives the effective density of states at 300 K, and can lie under the conductivity mass where a band isn't parabolic.", "Values are capped at 50 mₑ. A heavier mass is only rough, and the interpolation's noise can make it far too light.", "Coordinates of k are in the reciprocal axes of the conventional cell.", "The remaining notes are on the crystal's structure and ground state.", "The gap in r²SCAN+rVV10 is typically 20 to 30% too narrow, by our tests."], "caution": "Some of these results are doubtful; see the notes after them.", "structure": {"cell": {"a": 7.938, "b": 11.326, "c": 14.631}, "sites": [["Li", "4b", 0.25, 0.1838, 0], ["Li", "4b", 0.25, 0.2161, 0.3062], ["C", "4b", 0.25, 0.0291, 0.8247], ["C", "4b", 0.25, 0.0209, 0.7225], ["C", "4b", 0.25, 0.5244, 0.9147], ["C", "4b", 0.25, 0.5353, 0.63], ["C", "4b", 0.25, 0.5847, 0.3754], ["C", "4b", 0.25, 0.6364, 0.6845], ["C", "4b", 0.25, 0.6293, 0.9653], ["C", "8c", 0.0977, 0.6827, 0.7156], ["C", "8c", 0.097, 0.6834, 0.9873], ["O", "4b", 0.25, 0.1244, 0.8652], ["N", "4b", 0.25, 0.0483, 0.0844], ["N", "4b", 0.25, 0.0624, 0.3727], ["N", "8c", 0.0292, 0.221, 0.2415], ["N", "8c", 0.0309, 0.2283, 0.5036], ["H", "4b", 0.25, 0.1066, 0.6893], ["H", "4b", 0.25, 0.5705, 0.4488], ["H", "8c", 0.14, 0.6368, 0.3551], ["H", "8c", 0.1407, 0.5308, 0.2007]], "relaxed_in": "r²SCAN+rVV10", "starting_structure": "a calculated one from the Materials Cloud three-dimensional crystals database, as copied in the data set Massive Atomic Diversity"}, "values": {"electron_mass_mₑ": 5.5, "electron_masses_by_direction_mₑ": {"along a": 2.2, "along c": 20, "along b": 29}, "electron_density_of_states_mass_mₑ": 5.2, "effective_density_of_conduction_states_at_300_K_per_cm3": 3e+20, "conduction_bottom_at": "zone-boundary point k = (0, 0, 1)", "distance_to_the_next_conduction_band_eV": 0.3, "hole_mass_mₑ": 41, "hole_masses_by_direction_mₑ": {"along c": 17, "along b": "over 50", "along a": "over 50"}, "hole_density_of_states_mass_mₑ": 20, "effective_density_of_valence_states_at_300_K_per_cm3": 2.2e+21, "valence_top_at": "Γ", "distance_to_the_next_valence_band_eV": 0.0}, "ground_state": {"method": "r²SCAN+rVV10", "program": "dft", "energy_above_hull_meV_per_atom": 317, "magnetic_order": "none"}, "notes_on_the_results": {"notes": ["Holes, whose edge lies at Γ: 17.4 mₑ along c, 91 along b and 200 along a, with a harmonic mean of 40.9. Their density-of-states mass, with all bands and valleys, is 20.0 mₑ. At the edge's own wavevector, the next band lies 0.06 eV lower. Among the states within 0.1 eV of the edge, that vertical distance falls to zero."], "on_the_method": {"known_error": "We have no test on bands as narrow as its electrons' and holes', whose masses depend strongly on the functional, and whose real carriers often hop as small polarons."}}, "run_times": {"this_property": ["r²SCAN+rVV10 single point with band energies, 6 runs (52 atoms, 3×3×3 k-mesh): from 10 s (bands at 1 k-point) to 98 s (bands at 320 k-points) on 16 vCPUs (AMD EPYC), summing to 5.7 min.", "BoltzTraP2, band interpolation and Boltzmann transport (52 atoms, 6 bands, 219 irreducible k-points): 4 s on 4 vCPUs (AMD EPYC).", "Together these used 91 vCPU-minutes."]}}